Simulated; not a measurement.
{"formula": "BaMgPdAu", "space_group": "R3m", "property": "orbital make-up of the electronic states", "method": {"name": "r²SCAN, with Löwdin's projections of the states", "program": "our DFT code", "known_error": "In our tests on 61 crystals, our DFT code and VASP agreed within 0.05 eV on a centre and 1 point on a share nine times in ten, but another choice of orbitals often changes a share by 10 to 60% of itself, and typically moves a centre by 0.1 eV, or by 0.3 for an early metal's d and 0.7 for a metal's p."}, "notes": ["Our DFT code projects the states on free atoms' orbitals, made orthogonal by Löwdin's method, and our own script averages over energy, so counts and shares are approximate.", "A shell's centre is the mean energy of the middle 80% of its filled states, over all its element's atoms, and its marks are the means around their 10% and 90% points. Its count includes its share of the bonds, so a formally empty shell has one too.", "Energies are from the Fermi level, and states are counted down to −12 eV, or −17 for Ba 5p. A shell may have gaps between its marks, so its centre is a mean and needn't be a level. Weight in a distant band can pull a mark far out, and the centre too.", "Densities of states are of both spins, and are converged to about 5%, except beside narrow peaks and in dips. Those at the Fermi level are averaged over about 0.1 eV, so beside a steep edge they take in its tail.", "The empty d shell of Ba is projected on for the shares, and not for the counts.", "The d shell of Ba is wide enough to take in part of the neighbours' states, so its weight at the Fermi level can be too high.", "These states are calculated without spin–orbit coupling, which would split Au 5d and Ba 5p."], "caution": "Some of these results are doubtful; see the notes after them.", "values": {"filled_shells": {"Ba 5p": {"electrons_per_atom": 6.0, "centre_eV": -13.85, "lower_mark_eV": -14.0, "upper_mark_eV": -13.8}, "Pd 4d": {"electrons_per_atom": 9.7, "centre_eV": -2.55, "lower_mark_eV": -4.1, "upper_mark_eV": -2.0}, "Au 5d": {"electrons_per_atom": 9.8, "centre_eV": -4.78, "lower_mark_eV": -5.2, "upper_mark_eV": -3.4}}, "states_at_the_fermi_level_per_eV_per_atom": 0.28, "mean_states_per_eV_per_atom_in_ranges_from_the_fermi_level": {"−1.5 to 0 eV": 0.37, "−0.3 to 0 eV": 0.33, "0 to 0.3 eV": 0.3, "0 to 1.5 eV": 0.58}, "shares_at_the_fermi_level_percent": {"Ba 5d": 35, "Pd 4d": 8, "Au 5d": 3, "the rest": 53}, "states_at_the_fermi_level_per_eV_per_atom_of_its_element": {"Ba 5d": 0.4, "Pd 4d": 0.093, "Au 5d": 0.036}}, "structure": {"cell": {"a": 4.632, "c": 16.822}, "sites": [["Ba", "3a", 0, 0, 0], ["Mg", "3a", 0, 0, 0.496], ["Pd", "3a", 0, 0, 0.802], ["Au", "3a", 0, 0, 0.2007]], "relaxed_in": "r²SCAN", "starting_structure": "a calculated one from the Alexandria database"}, "ground_state": {"method": "r²SCAN", "program": "our DFT code", "energy_above_hull_meV_per_atom": 82, "magnetic_order": "none"}, "notes_on_the_results": {"notes": ["Within 1.5 eV of the Fermi level the density of states, per eV and atom and averaged over about 0.1 eV, is highest (1.06) at +1.45 eV. Within 1.5 eV of the Fermi level it is lowest (0.28) at the Fermi level.", "The rest of the states lies in shells that aren't named, such as most elements' outer s, or in no orbital, as between the atoms. At the Fermi level it is so large that the named shells are a poor description. Most metals' empty p shells aren't projected on, so their neighbours' counts and shares take in part of that weight."]}, "run_times": {"this_property": ["Our DFT code, r²SCAN single point with density of states, 2 runs (4 atoms, 9×9×9 k-mesh, 17×17×17 k-mesh for the density of states): 15 to 22 s each on 16 vCPUs (AMD EPYC).", "Of these, the runs added for the analysis of the shells (methods run: r²SCAN) used 4.0 vCPU-minutes.", "Of these, the runs added for the analysis of the Fermi level (methods run: r²SCAN) used 5.9 vCPU-minutes.", "A calculation may also rest on runs that weren't added for it."]}}